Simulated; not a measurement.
{"material": "amorphous Al₀.₆Hf₀.₄O₁.₀₃N₀.₄₄ on GaN", "family": "amorphous insulators on GaN and silicon carbide", "design": {"channel": "GaN", "host": "Al", "guest": "Hf", "share": 0.4, "nitrogen": 0.3}, "what": "one periodic stack of amorphous Al₀.₆Hf₀.₄O₁.₀₃N₀.₄₄ and GaN(0001), with two interfaces", "formula": "Al30Ga120Hf20H18N144O58", "method": "Quenched from the melt with the learned potential PET-MAD, and partly relaxed in r²SCAN with the channel's inner planes held. The barriers use this stack's line-up, HSE06 edges for the channel, and dielectric-dependent PBE0 edges for the vibrating glass. The channel is two mirrored halves, whose backs are capped with hydrogen and face each other across a gap.", "check_against_measurements": {"summary": "Barriers for holes were compared with 18 photoemission values from three groups, mostly of simple oxides on GaN. A change of insulator within one group's values was 0.63 eV off, against 1.03 eV for predicting no change, but among the metal oxides alone it was hardly better than predicting no change. Barriers for electrons failed the same check (1.6 eV off, no better than no change), and oxynitrides, the interface's own dipole and the other properties are unchecked.", "properties": {"barrier for holes": {"bar": "missed, with an error in a change of 0.63 eV, where 0.5 was allowed and predicting no change gives 1.03", "least_change_taken_as_resolved": "0.65 eV"}}, "failed": {"barrier for electrons": "an error in a change of 1.63 eV, against a bar of 0.50 and 1.60 for predicting no change"}}, "known_limit": "Against 12 measured cases on GaN and SiC, ten of this method's conduction edges were within about 0.8 eV, as often high as low. MgO's was about 3 eV too low, and that of an oxide of Al and Ti 1.5 eV too high. So a change in the barrier for electrons between insulators was no better than predicting none.", "caveats": ["By our own rule, a cell is partly crystallised if its cations' strongest Bragg peak is over half a perfect crystal's. Glassy ones have 0.15 to 0.4 of it, and some lie between.", "The hybrid's gaps of these glasses can miss those of real films by about 2 eV either way. Silica's is 9.9 eV against a measured 8.9 (Afanas'ev and Stesmans, 2000), and MgO's barriers on GaN are 2.3 eV for holes and 0.1 for electrons, against a measured 1.2 and 2.8 (Supardan and colleagues, 2019)."], "against_photoemission": "This very pair wasn't compared. In the check's Al₂O₃ on GaN, the insulator's conduction edge over the channel's valence edge is 0.13 eV above the median of 3 series of measurements (whose values span 0.8 eV), and the barrier for holes is within 0.1 eV of the median of 2 series of measurements (whose values span 0.8 eV). In the check's Al₀.₆₄Ti₀.₃₆O₁.₆₈ on GaN, the insulator's conduction edge over the channel's valence edge is 1.55 eV above one group's measured value, and the barrier for holes is 0.66 eV above one group's measured value. Nitrogen moves the valence edge, and this design may miss by another amount.", "quench_ps": 13.8, "partly_crystallised": false, "strongest_bragg_peak_of_the_cations": 0.239, "barriers_ev": {"electrons": 1.78, "holes": 0.09}, "r2scan_gap_at_one_k_point_ev": 1.747, "largest_force_left_ev_angstrom": 0.096, "structure_from_learned_potential": {"lattice_angstrom": [[9.567, 5.524, 0.0], [-9.567, 5.524, 0.0], [0.0, 0.0, 46.292]], "sites_fractional": [["Ga", 0.0057, 0.5076, 0.6053], ["Ga", 0.1692, 0.8361, 0.6051], ["Ga", 0.0007, 0.0012, 0.6053], ["Ga", 0.1676, 0.3386, 0.6062], ["Ga", 0.3356, 0.6747, 0.6054], ["Ga", 0.338, 0.1701, 0.6078], ["Ga", 0.501, 0.5091, 0.6054], ["Ga", 0.6693, 0.8414, 0.6037], ["Ga", 0.5072, 0.0075, 0.6061], ["Ga", 0.6661, 0.3419, 0.6077], ["Ga", 0.8363, 0.6729, 0.6065], ["Ga", 0.8373, 0.1766, 0.6029], ["N", 0.1682, 0.6715, 0.5909], ["N", 0.3359, 0.0033, 0.5928], ["N", 0.1686, 0.1702, 0.5936], ["N", 0.333, 0.503, 0.5923], ["N", 0.5033, 0.8404, 0.5907], ["N", 0.4994, 0.3398, 0.5926], ["N", 0.6715, 0.6736, 0.5919], ["N", 0.8381, 0.007, 0.5919], ["N", 0.6723, 0.1804, 0.5911], ["N", 0.8362, 0.5059, 0.5937], ["N", 0.0013, 0.8362, 0.5921], ["N", 0.0052, 0.3414, 0.5915], ["Ga", 0.1671, 0.6672, 0.5494], ["Ga", 0.3341, 0.0005, 0.5503], ["Ga", 0.1676, 0.1673, 0.5505], ["Ga", 0.3333, 0.5002, 0.55], ["Ga", 0.4999, 0.8343, 0.5494], ["Ga", 0.4999, 0.3338, 0.5503], ["Ga", 0.6674, 0.6673, 0.5497], ["Ga", 0.834, 0.0005, 0.5494], ["Ga", 0.6667, 0.1685, 0.5496], ["Ga", 0.8331, 0.5, 0.5505], ["Ga", 0.0, 0.8331, 0.5497], ["Ga", 0.0013, 0.3348, 0.5494], ["N", 0.0, 0.5, 0.5362], ["N", 0.1667, 0.8333, 0.5362], ["N", 0.0, 0.0, 0.5362], ["N", 0.1667, 0.3333, 0.5362], ["N", 0.3333, 0.6667, 0.5362], ["N", 0.3333, 0.1667, 0.5362], ["N", 0.5, 0.5, 0.5362], ["N", 0.6667, 0.8333, 0.5362], ["N", 0.5, 0.0, 0.5362], ["N", 0.6667, 0.3333, 0.5362], ["N", 0.8333, 0.6667, 0.5362], ["N", 0.8333, 0.1667, 0.5362], ["Ga", 0.0, 0.5, 0.4939], ["Ga", 0.1667, 0.8333, 0.4939], ["Ga", 0.0, 0.0, 0.4939], ["Ga", 0.1667, 0.3333, 0.4939], ["Ga", 0.3333, 0.6667, 0.4939], ["Ga", 0.3333, 0.1667, 0.4939], ["Ga", 0.5, 0.5, 0.4939], ["Ga", 0.6667, 0.8333, 0.4939], ["Ga", 0.5, 0.0, 0.4939], ["Ga", 0.6667, 0.3333, 0.4939], ["Ga", 0.8333, 0.6667, 0.4939], ["Ga", 0.8333, 0.1667, 0.4939], ["N", 0.1667, 0.6667, 0.4801], ["N", 0.3333, 1.0, 0.4801], ["N", 0.1667, 0.1667, 0.4801], ["N", 0.3333, 0.5, 0.4801], ["N", 0.5, 0.8333, 0.4801], ["N", 0.5, 0.3333, 0.4801], ["N", 0.6667, 0.6667, 0.4801], ["N", 0.8333, 1.0, 0.4801], ["N", 0.6667, 0.1667, 0.4801], ["N", 0.8333, 0.5, 0.4801], ["N", 0.0, 0.8333, 0.4801], ["N", 1.0, 0.3333, 0.4801], ["Ga", 0.1667, 0.6667, 0.4378], ["Ga", 0.3333, 1.0, 0.4378], ["Ga", 0.1667, 0.1667, 0.4378], ["Ga", 0.3333, 0.5, 0.4378], ["Ga", 0.5, 0.8333, 0.4378], ["Ga", 0.5, 0.3333, 0.4378], ["Ga", 0.6667, 0.6667, 0.4378], ["Ga", 0.8333, 1.0, 0.4378], ["Ga", 0.6667, 0.1667, 0.4378], ["Ga", 0.8333, 0.5, 0.4378], ["Ga", 0.0, 0.8333, 0.4378], ["Ga", 1.0, 0.3333, 0.4378], ["N", 0.0, 0.5, 0.424], ["N", 0.1667, 0.8333, 0.424], ["N", 0.0, 0.0, 0.424], ["N", 0.1667, 0.3333, 0.424], ["N", 0.3333, 0.6667, 0.424], ["N", 0.3333, 0.1667, 0.424], ["N", 0.5, 0.5, 0.424], ["N", 0.6667, 0.8333, 0.424], ["N", 0.5, 0.0, 0.424], ["N", 0.6667, 0.3333, 0.424], ["N", 0.8333, 0.6667, 0.424], ["N", 0.8333, 0.1667, 0.424], ["Ga", 0.0, 0.5, 0.3817], ["Ga", 0.1667, 0.8333, 0.3817], ["Ga", 0.0, 0.0, 0.3817], ["Ga", 0.1667, 0.3333, 0.3817], ["Ga", 0.3333, 0.6667, 0.3817], ["Ga", 0.3333, 0.1667, 0.3817], ["Ga", 0.5, 0.5, 0.3817], ["Ga", 0.6667, 0.8333, 0.3817], ["Ga", 0.5, 0.0, 0.3817], ["Ga", 0.6667, 0.3333, 0.3817], ["Ga", 0.8333, 0.6667, 0.3817], ["Ga", 0.8333, 0.1667, 0.3817], ["N", 0.1667, 0.6667, 0.3679], ["N", 0.3333, 1.0, 0.3679], ["N", 0.1667, 0.1667, 0.3679], ["N", 0.3333, 0.5, 0.3679], ["N", 0.5, 0.8333, 0.3679], ["N", 0.5, 0.3333, 0.3679], ["N", 0.6667, 0.6667, 0.3679], ["N", 0.8333, 1.0, 0.3679], ["N", 0.6667, 0.1667, 0.3679], ["N", 0.8333, 0.5, 0.3679], ["N", 0.0, 0.8333, 0.3679], ["N", 1.0, 0.3333, 0.3679], ["H", 0.3333, 1.0, 0.3458], ["H", 0.1667, 0.1667, 0.3458], ["H", 0.3333, 0.5, 0.3458], ["H", 0.5, 0.8333, 0.3458], ["H", 0.6667, 0.6667, 0.3458], ["H", 0.6667, 0.1667, 0.3458], ["H", 0.8333, 0.5, 0.3458], ["H", 0.0, 0.8333, 0.3458], ["H", 1.0, 0.3333, 0.3458], ["Ga", 0.003, 0.5017, 0.0011], ["Ga", 0.1721, 0.8351, 0.9972], ["Ga", 0.0017, 0.998, 0.9999], ["Ga", 0.1647, 0.3347, 0.997], ["Ga", 0.3373, 0.6699, 0.0008], ["Ga", 0.3392, 0.164, 0.0032], ["Ga", 0.4994, 0.4978, 0.0041], ["Ga", 0.6679, 0.8327, 0.0013], ["Ga", 0.5015, 0.9982, 0.9984], ["Ga", 0.6733, 0.3353, 0.0007], ["Ga", 0.8345, 0.6642, 0.0008], ["Ga", 0.8345, 0.1674, 0.9988], ["N", 0.1709, 0.671, 0.014], ["N", 0.3351, 0.9954, 0.0141], ["N", 0.1685, 0.1673, 0.0125], ["N", 0.3306, 0.4991, 0.0138], ["N", 0.5036, 0.8347, 0.0144], ["N", 0.5055, 0.333, 0.0152], ["N", 0.6692, 0.6669, 0.0143], ["N", 0.8359, 0.0004, 0.0133], ["N", 0.6672, 0.1648, 0.0136], ["N", 0.8357, 0.5015, 0.0149], ["N", 0.0036, 0.8322, 0.0128], ["N", 0.0007, 0.3313, 0.014], ["Ga", 0.1672, 0.6678, 0.0559], ["Ga", 0.3334, 0.9978, 0.0561], ["Ga", 0.1664, 0.1674, 0.0556], ["Ga", 0.3315, 0.4996, 0.0561], ["Ga", 0.5003, 0.8339, 0.0563], ["Ga", 0.5015, 0.333, 0.057], ["Ga", 0.6678, 0.6674, 0.0567], ["Ga", 0.834, 0.0008, 0.0558], ["Ga", 0.6666, 0.1659, 0.0557], ["Ga", 0.8337, 0.5, 0.0566], ["Ga", 0.0014, 0.8333, 0.0556], ["Ga", 0.0002, 0.3327, 0.0558], ["N", 0.0, 0.5, 0.0699], ["N", 0.1667, 0.8333, 0.0699], ["N", 0.0, 0.0, 0.0699], ["N", 0.1667, 0.3333, 0.0699], ["N", 0.3333, 0.6667, 0.0699], ["N", 0.3333, 0.1667, 0.0699], ["N", 0.5, 0.5, 0.0699], ["N", 0.6667, 0.8333, 0.0699], ["N", 0.5, 0.0, 0.0699], ["N", 0.6667, 0.3333, 0.0699], ["N", 0.8333, 0.6667, 0.0699], ["N", 0.8333, 0.1667, 0.0699], ["Ga", 0.0, 0.5, 0.1122], ["Ga", 0.1667, 0.8333, 0.1122], ["Ga", 0.0, 0.0, 0.1122], ["Ga", 0.1667, 0.3333, 0.1122], ["Ga", 0.3333, 0.6667, 0.1122], ["Ga", 0.3333, 0.1667, 0.1122], ["Ga", 0.5, 0.5, 0.1122], ["Ga", 0.6667, 0.8333, 0.1122], ["Ga", 0.5, 0.0, 0.1122], ["Ga", 0.6667, 0.3333, 0.1122], ["Ga", 0.8333, 0.6667, 0.1122], ["Ga", 0.8333, 0.1667, 0.1122], ["N", 0.1667, 0.6667, 0.126], ["N", 0.3333, 1.0, 0.126], ["N", 0.1667, 0.1667, 0.126], ["N", 0.3333, 0.5, 0.126], ["N", 0.5, 0.8333, 0.126], ["N", 0.5, 0.3333, 0.126], ["N", 0.6667, 0.6667, 0.126], ["N", 0.8333, 1.0, 0.126], ["N", 0.6667, 0.1667, 0.126], ["N", 0.8333, 0.5, 0.126], ["N", 0.0, 0.8333, 0.126], ["N", 1.0, 0.3333, 0.126], ["Ga", 0.1667, 0.6667, 0.1683], ["Ga", 0.3333, 1.0, 0.1683], ["Ga", 0.1667, 0.1667, 0.1683], ["Ga", 0.3333, 0.5, 0.1683], ["Ga", 0.5, 0.8333, 0.1683], ["Ga", 0.5, 0.3333, 0.1683], ["Ga", 0.6667, 0.6667, 0.1683], ["Ga", 0.8333, 1.0, 0.1683], ["Ga", 0.6667, 0.1667, 0.1683], ["Ga", 0.8333, 0.5, 0.1683], ["Ga", 0.0, 0.8333, 0.1683], ["Ga", 1.0, 0.3333, 0.1683], ["N", 0.0, 0.5, 0.1821], ["N", 0.1667, 0.8333, 0.1821], ["N", 0.0, 0.0, 0.1821], ["N", 0.1667, 0.3333, 0.1821], ["N", 0.3333, 0.6667, 0.1821], ["N", 0.3333, 0.1667, 0.1821], ["N", 0.5, 0.5, 0.1821], ["N", 0.6667, 0.8333, 0.1821], ["N", 0.5, 0.0, 0.1821], ["N", 0.6667, 0.3333, 0.1821], ["N", 0.8333, 0.6667, 0.1821], ["N", 0.8333, 0.1667, 0.1821], ["Ga", 0.0, 0.5, 0.2244], ["Ga", 0.1667, 0.8333, 0.2244], ["Ga", 0.0, 0.0, 0.2244], ["Ga", 0.1667, 0.3333, 0.2244], ["Ga", 0.3333, 0.6667, 0.2244], ["Ga", 0.3333, 0.1667, 0.2244], ["Ga", 0.5, 0.5, 0.2244], ["Ga", 0.6667, 0.8333, 0.2244], ["Ga", 0.5, 0.0, 0.2244], ["Ga", 0.6667, 0.3333, 0.2244], ["Ga", 0.8333, 0.6667, 0.2244], ["Ga", 0.8333, 0.1667, 0.2244], ["N", 0.1667, 0.6667, 0.2382], ["N", 0.3333, 1.0, 0.2382], ["N", 0.1667, 0.1667, 0.2382], ["N", 0.3333, 0.5, 0.2382], ["N", 0.5, 0.8333, 0.2382], ["N", 0.5, 0.3333, 0.2382], ["N", 0.6667, 0.6667, 0.2382], ["N", 0.8333, 1.0, 0.2382], ["N", 0.6667, 0.1667, 0.2382], ["N", 0.8333, 0.5, 0.2382], ["N", 0.0, 0.8333, 0.2382], ["N", 1.0, 0.3333, 0.2382], ["H", 0.3333, 1.0, 0.2603], ["H", 0.1667, 0.1667, 0.2603], ["H", 0.3333, 0.5, 0.2603], ["H", 0.5, 0.8333, 0.2603], ["H", 0.6667, 0.6667, 0.2603], ["H", 0.6667, 0.1667, 0.2603], ["H", 0.8333, 0.5, 0.2603], ["H", 0.0, 0.8333, 0.2603], ["H", 1.0, 0.3333, 0.2603], ["O", 0.1304, 0.791, 0.6449], ["O", 0.0543, 0.9113, 0.8976], ["O", 0.577, 0.3596, 0.8599], ["Hf", 0.3502, 0.4594, 0.7782], ["O", 0.9798, 0.6384, 0.9154], ["Hf", 0.6245, 0.6105, 0.9342], ["N", 0.6346, 0.9077, 0.8508], ["O", 0.6904, 0.769, 0.7973], ["Hf", 0.7825, 0.9234, 0.7614], ["O", 0.1999, 0.5235, 0.8631], ["Al", 0.5385, 0.1793, 0.7336], ["O", 0.363, 0.1675, 0.9635], ["N", 0.5724, 0.209, 0.8019], ["O", 0.2705, 0.1457, 0.9128], ["O", 0.6663, 0.9777, 0.9124], ["O", 0.7051, 0.4935, 0.9164], ["O", 0.0146, 0.9789, 0.6463], ["Hf", 0.3219, 0.3055, 0.9431], ["N", 0.5616, 0.0561, 0.6442], ["Al", 0.1845, 0.6717, 0.6594], ["Hf", 0.0925, 0.1101, 0.7412], ["Hf", 0.024, 0.5271, 0.7219], ["Al", 0.0091, 0.834, 0.8629], ["Al", 0.4595, 0.4126, 0.8442], ["O", 0.6071, 0.2915, 0.7024], ["O", 0.4961, 0.5851, 0.8596], ["O", 0.7861, 0.797, 0.9135], ["Hf", 0.8425, 0.007, 0.9353], ["Al", 0.8489, 0.8223, 0.8151], ["Al", 0.3956, 0.0568, 0.7917], ["O", 0.8578, 0.1814, 0.6436], ["Hf", 0.5728, 0.0348, 0.8836], ["O", 0.6264, 0.5475, 0.6978], ["O", 0.1996, 0.1958, 0.7053], ["N", 0.1749, 0.7815, 0.759], ["Hf", 0.3592, 0.0227, 0.9316], ["O", 0.3786, 0.9162, 0.8978], ["N", 0.8351, 0.1709, 0.9567], ["O", 0.1811, 0.6881, 0.6981], ["O", 0.2808, 0.2783, 0.8528], ["O", 0.83, 0.788, 0.8533], ["Al", 0.834, 0.1865, 0.719], ["N", 0.3379, 0.165, 0.6489], ["N", 0.0126, 0.5085, 0.9611], ["O", 0.3466, 0.7058, 0.9607], ["N", 0.512, 0.001, 0.9568], ["O", 0.7176, 0.0454, 0.6947], ["Hf", 0.1698, 0.1599, 0.6649], ["Al", 0.1752, 0.6597, 0.9457], ["O", 0.5922, 0.8657, 0.7439], ["O", 0.5333, 0.5677, 0.6451], ["Hf", 0.1449, 0.1612, 0.8165], ["O", 0.4548, 0.5459, 0.7436], ["N", 0.4458, 0.0022, 0.7044], ["Hf", 0.8189, 0.1046, 0.8312], ["N", 0.991, 0.9075, 0.7573], ["O", 0.7109, 0.3399, 0.9609], ["O", 0.1356, 0.3108, 0.6477], ["Al", 0.7007, 0.1736, 0.7826], ["O", 0.3884, 0.8928, 0.8021], ["O", 0.7555, 0.7675, 0.7309], ["Hf", 0.0263, 0.5323, 0.8841], ["Al", 0.0264, 0.4082, 0.7901], ["N", 0.468, 0.4205, 0.805], ["Al", 0.6891, 0.4582, 0.721], ["N", 0.5669, 0.1858, 0.9108], ["N", 0.358, 0.6377, 0.7992], ["O", 0.1077, 0.0029, 0.8481], ["O", 0.0376, 0.5043, 0.6456], ["O", 0.0359, 0.6947, 0.8585], ["O", 0.8224, 0.6479, 0.9594], ["Al", 0.7033, 0.0332, 0.6569], ["O", 0.7609, 0.4775, 0.811], ["O", 0.8779, 0.4401, 0.8528], ["Hf", 0.9913, 0.8095, 0.935], ["Al", 0.9913, 0.3378, 0.6614], ["Hf", 0.5014, 0.1598, 0.6693], ["Al", 0.5801, 0.6628, 0.72], ["Al", 0.0936, 0.8656, 0.7817], ["O", 0.3831, 0.0718, 0.7532], ["N", 0.0903, 0.5796, 0.8087], ["O", 0.645, 0.3764, 0.6471], ["O", 0.835, 0.6796, 0.6489], ["O", 0.9309, 0.0078, 0.8068], ["N", 0.1777, 0.8371, 0.9538], ["Hf", 0.1276, 0.1244, 0.8821], ["Al", 0.6683, 0.1753, 0.9442], ["O", 0.9083, 0.377, 0.9137], ["N", 0.6956, 0.0133, 0.7935], ["N", 0.8738, 0.5796, 0.7266], ["N", 0.4415, 0.4259, 0.9089], ["O", 0.8634, 0.2753, 0.8021], ["Hf", 0.5446, 0.831, 0.8096], ["Al", 0.5541, 0.9148, 0.7107], ["O", 0.2048, 0.2374, 0.773], ["O", 0.1972, 0.5814, 0.9136], ["O", 0.5961, 0.3651, 0.752], ["O", 0.6632, 0.862, 0.6442], ["Al", 0.2158, 0.5357, 0.8261], ["N", 0.9137, 0.1091, 0.7412], ["Al", 0.8497, 0.4892, 0.939], ["O", 0.6976, 0.174, 0.8526], ["Al", 0.6006, 0.3842, 0.7898], ["O", 0.7023, 0.1877, 0.7443], ["N", 0.341, 0.6868, 0.6451], ["O", 0.0731, 0.4475, 0.7548], ["Al", 0.6638, 0.5369, 0.6611], ["O", 0.9822, 0.1239, 0.9073], ["O", 0.4904, 0.4817, 0.9643], ["Al", 0.9422, 0.5898, 0.8252], ["Al", 0.5121, 0.8324, 0.9421], ["Hf", 0.2399, 0.8825, 0.7203], ["O", 0.0078, 0.1711, 0.8493], ["Hf", 0.658, 0.7713, 0.8762], ["Al", 0.2479, 0.7222, 0.7878], ["O", 0.1519, 0.3692, 0.8083], ["N", 0.1584, 0.3313, 0.9546], ["O", 0.6545, 0.8219, 0.9604], ["O", 0.9656, 0.7584, 0.8089], ["Al", 0.997, 0.3441, 0.9445], ["Al", 0.7016, 0.3287, 0.8373], ["Al", 0.9189, 0.7679, 0.7282], ["Hf", 0.348, 0.5422, 0.8945], ["N", 0.0629, 0.874, 0.7003], ["Al", 0.0034, 0.8231, 0.6628], ["O", 0.5243, 0.7482, 0.6945], ["Al", 0.5031, 0.7086, 0.6575], ["Al", 0.5675, 0.3482, 0.8986], ["N", 0.946, 0.3462, 0.6984], ["O", 0.2226, 0.0256, 0.7998], ["O", 0.9726, 0.9612, 0.9593], ["N", 0.5104, 0.7059, 0.912]]}, "structure_after_r2scan": {"lattice_angstrom": [[9.567, 5.524, 0.0], [-9.567, 5.524, 0.0], [0.0, 0.0, 46.292]], "sites_fractional": [["Ga", 0.0031, 0.5038, 0.6056], ["Ga", 0.1661, 0.8324, 0.6056], ["Ga", 0.9985, 0.9979, 0.6055], ["Ga", 0.165, 0.335, 0.6067], ["Ga", 0.3327, 0.6719, 0.6057], ["Ga", 0.3347, 0.1671, 0.6081], ["Ga", 0.4989, 0.506, 0.6055], ["Ga", 0.6669, 0.8383, 0.6042], ["Ga", 0.504, 0.0045, 0.6061], ["Ga", 0.6635, 0.3381, 0.6081], ["Ga", 0.8336, 0.6694, 0.6068], ["Ga", 0.8345, 0.1731, 0.6033], ["N", 0.1652, 0.6683, 0.591], ["N", 0.3326, 0.0001, 0.5928], ["N", 0.166, 0.1675, 0.5935], ["N", 0.3305, 0.4999, 0.5925], ["N", 0.5013, 0.8375, 0.5907], ["N", 0.4973, 0.3369, 0.5927], ["N", 0.6697, 0.6712, 0.592], ["N", 0.8359, 0.004, 0.592], ["N", 0.6704, 0.1776, 0.5912], ["N", 0.834, 0.5028, 0.5938], ["N", 0.9989, 0.8329, 0.5922], ["N", 0.0029, 0.3379, 0.5917], ["Ga", 0.1668, 0.667, 0.5496], ["Ga", 0.3335, 0.0001, 0.5505], ["Ga", 0.1674, 0.1672, 0.5507], ["Ga", 0.3329, 0.4998, 0.5503], ["Ga", 0.4998, 0.8341, 0.5495], ["Ga", 0.4996, 0.3334, 0.5506], ["Ga", 0.6674, 0.6672, 0.5499], ["Ga", 0.8338, 0.0003, 0.5496], ["Ga", 0.6666, 0.1685, 0.5498], ["Ga", 0.8329, 0.4997, 0.5508], ["Ga", 0.9998, 0.8327, 0.55], ["Ga", 0.0011, 0.3344, 0.5497], ["N", 0.0, 0.5, 0.5362], ["N", 0.1667, 0.8333, 0.5362], ["N", 0.0, 0.0, 0.5362], ["N", 0.1667, 0.3333, 0.5362], ["N", 0.3333, 0.6667, 0.5362], ["N", 0.3333, 0.1667, 0.5362], ["N", 0.5, 0.5, 0.5362], ["N", 0.6667, 0.8333, 0.5362], ["N", 0.5, 0.0, 0.5362], ["N", 0.6667, 0.3333, 0.5362], ["N", 0.8333, 0.6667, 0.5362], ["N", 0.8333, 0.1667, 0.5362], ["Ga", 0.0, 0.5, 0.4939], ["Ga", 0.1667, 0.8333, 0.4939], ["Ga", 0.0, 0.0, 0.4939], ["Ga", 0.1667, 0.3333, 0.4939], ["Ga", 0.3333, 0.6667, 0.4939], ["Ga", 0.3333, 0.1667, 0.4939], ["Ga", 0.5, 0.5, 0.4939], ["Ga", 0.6667, 0.8333, 0.4939], ["Ga", 0.5, 0.0, 0.4939], ["Ga", 0.6667, 0.3333, 0.4939], ["Ga", 0.8333, 0.6667, 0.4939], ["Ga", 0.8333, 0.1667, 0.4939], ["N", 0.1667, 0.6667, 0.4801], ["N", 0.3333, 1.0, 0.4801], ["N", 0.1667, 0.1667, 0.4801], ["N", 0.3333, 0.5, 0.4801], ["N", 0.5, 0.8333, 0.4801], ["N", 0.5, 0.3333, 0.4801], ["N", 0.6667, 0.6667, 0.4801], ["N", 0.8333, 1.0, 0.4801], ["N", 0.6667, 0.1667, 0.4801], ["N", 0.8333, 0.5, 0.4801], ["N", 0.0, 0.8333, 0.4801], ["N", 1.0, 0.3333, 0.4801], ["Ga", 0.1667, 0.6667, 0.4378], ["Ga", 0.3333, 1.0, 0.4378], ["Ga", 0.1667, 0.1667, 0.4378], ["Ga", 0.3333, 0.5, 0.4378], ["Ga", 0.5, 0.8333, 0.4378], ["Ga", 0.5, 0.3333, 0.4378], ["Ga", 0.6667, 0.6667, 0.4378], ["Ga", 0.8333, 1.0, 0.4378], ["Ga", 0.6667, 0.1667, 0.4378], ["Ga", 0.8333, 0.5, 0.4378], ["Ga", 0.0, 0.8333, 0.4378], ["Ga", 1.0, 0.3333, 0.4378], ["N", 0.0, 0.5, 0.424], ["N", 0.1667, 0.8333, 0.424], ["N", 0.0, 0.0, 0.424], ["N", 0.1667, 0.3333, 0.424], ["N", 0.3333, 0.6667, 0.424], ["N", 0.3333, 0.1667, 0.424], ["N", 0.5, 0.5, 0.424], ["N", 0.6667, 0.8333, 0.424], ["N", 0.5, 0.0, 0.424], ["N", 0.6667, 0.3333, 0.424], ["N", 0.8333, 0.6667, 0.424], ["N", 0.8333, 0.1667, 0.424], ["Ga", 0.0, 0.5, 0.3817], ["Ga", 0.1667, 0.8333, 0.3817], ["Ga", 0.0, 0.0, 0.3817], ["Ga", 0.1667, 0.3333, 0.3817], ["Ga", 0.3333, 0.6667, 0.3817], ["Ga", 0.3333, 0.1667, 0.3817], ["Ga", 0.5, 0.5, 0.3817], ["Ga", 0.6667, 0.8333, 0.3817], ["Ga", 0.5, 0.0, 0.3817], ["Ga", 0.6667, 0.3333, 0.3817], ["Ga", 0.8333, 0.6667, 0.3817], ["Ga", 0.8333, 0.1667, 0.3817], ["N", 0.1667, 0.6667, 0.3679], ["N", 0.3333, 1.0, 0.3679], ["N", 0.1667, 0.1667, 0.3679], ["N", 0.3333, 0.5, 0.3679], ["N", 0.5, 0.8333, 0.3679], ["N", 0.5, 0.3333, 0.3679], ["N", 0.6667, 0.6667, 0.3679], ["N", 0.8333, 1.0, 0.3679], ["N", 0.6667, 0.1667, 0.3679], ["N", 0.8333, 0.5, 0.3679], ["N", 0.0, 0.8333, 0.3679], ["N", 1.0, 0.3333, 0.3679], ["H", 0.3333, 1.0, 0.3458], ["H", 0.1667, 0.1667, 0.3458], ["H", 0.3333, 0.5, 0.3458], ["H", 0.5, 0.8333, 0.3458], ["H", 0.6667, 0.6667, 0.3458], ["H", 0.6667, 0.1667, 0.3458], ["H", 0.8333, 0.5, 0.3458], ["H", 0.0, 0.8333, 0.3458], ["H", 1.0, 0.3333, 0.3458], ["Ga", 0.9998, 0.4986, 0.001], ["Ga", 0.1691, 0.8325, 0.9969], ["Ga", 0.9986, 0.995, 0.9998], ["Ga", 0.1623, 0.3326, 0.9969], ["Ga", 0.3331, 0.6667, 0.0015], ["Ga", 0.3374, 0.1613, 0.0031], ["Ga", 0.4972, 0.4956, 0.0041], ["Ga", 0.6652, 0.8303, 0.0013], ["Ga", 0.4987, 0.9948, 0.9979], ["Ga", 0.6706, 0.3325, 0.0007], ["Ga", 0.8314, 0.661, 0.0007], ["Ga", 0.8313, 0.1644, 0.9985], ["N", 0.1672, 0.6683, 0.0142], ["N", 0.3331, 0.9927, 0.014], ["N", 0.1667, 0.1647, 0.0125], ["N", 0.3287, 0.4969, 0.0141], ["N", 0.5009, 0.8322, 0.0145], ["N", 0.5034, 0.3307, 0.0153], ["N", 0.6671, 0.6647, 0.0143], ["N", 0.8335, 0.9982, 0.0133], ["N", 0.6643, 0.1619, 0.0135], ["N", 0.8329, 0.4987, 0.015], ["N", 0.0008, 0.8294, 0.0128], ["N", 0.9981, 0.3285, 0.0139], ["Ga", 0.1666, 0.6677, 0.0559], ["Ga", 0.3333, 0.9975, 0.0559], ["Ga", 0.1661, 0.1671, 0.0554], ["Ga", 0.3311, 0.4993, 0.0562], ["Ga", 0.5, 0.834, 0.0562], ["Ga", 0.5013, 0.3327, 0.057], ["Ga", 0.6676, 0.6673, 0.0566], ["Ga", 0.8337, 0.0007, 0.0557], ["Ga", 0.6663, 0.1655, 0.0555], ["Ga", 0.8334, 0.4998, 0.0565], ["Ga", 0.0011, 0.8329, 0.0555], ["Ga", 0.9999, 0.3323, 0.0556], ["N", 0.0, 0.5, 0.0699], ["N", 0.1667, 0.8333, 0.0699], ["N", 0.0, 0.0, 0.0699], ["N", 0.1667, 0.3333, 0.0699], ["N", 0.3333, 0.6667, 0.0699], ["N", 0.3333, 0.1667, 0.0699], ["N", 0.5, 0.5, 0.0699], ["N", 0.6667, 0.8333, 0.0699], ["N", 0.5, 0.0, 0.0699], ["N", 0.6667, 0.3333, 0.0699], ["N", 0.8333, 0.6667, 0.0699], ["N", 0.8333, 0.1667, 0.0699], ["Ga", 0.0, 0.5, 0.1122], ["Ga", 0.1667, 0.8333, 0.1122], ["Ga", 0.0, 0.0, 0.1122], ["Ga", 0.1667, 0.3333, 0.1122], ["Ga", 0.3333, 0.6667, 0.1122], ["Ga", 0.3333, 0.1667, 0.1122], ["Ga", 0.5, 0.5, 0.1122], ["Ga", 0.6667, 0.8333, 0.1122], ["Ga", 0.5, 0.0, 0.1122], ["Ga", 0.6667, 0.3333, 0.1122], ["Ga", 0.8333, 0.6667, 0.1122], ["Ga", 0.8333, 0.1667, 0.1122], ["N", 0.1667, 0.6667, 0.126], ["N", 0.3333, 1.0, 0.126], ["N", 0.1667, 0.1667, 0.126], ["N", 0.3333, 0.5, 0.126], ["N", 0.5, 0.8333, 0.126], ["N", 0.5, 0.3333, 0.126], ["N", 0.6667, 0.6667, 0.126], ["N", 0.8333, 1.0, 0.126], ["N", 0.6667, 0.1667, 0.126], ["N", 0.8333, 0.5, 0.126], ["N", 0.0, 0.8333, 0.126], ["N", 1.0, 0.3333, 0.126], ["Ga", 0.1667, 0.6667, 0.1683], ["Ga", 0.3333, 1.0, 0.1683], ["Ga", 0.1667, 0.1667, 0.1683], ["Ga", 0.3333, 0.5, 0.1683], ["Ga", 0.5, 0.8333, 0.1683], ["Ga", 0.5, 0.3333, 0.1683], ["Ga", 0.6667, 0.6667, 0.1683], ["Ga", 0.8333, 1.0, 0.1683], ["Ga", 0.6667, 0.1667, 0.1683], ["Ga", 0.8333, 0.5, 0.1683], ["Ga", 0.0, 0.8333, 0.1683], ["Ga", 1.0, 0.3333, 0.1683], ["N", 0.0, 0.5, 0.1821], ["N", 0.1667, 0.8333, 0.1821], ["N", 0.0, 0.0, 0.1821], ["N", 0.1667, 0.3333, 0.1821], ["N", 0.3333, 0.6667, 0.1821], ["N", 0.3333, 0.1667, 0.1821], ["N", 0.5, 0.5, 0.1821], ["N", 0.6667, 0.8333, 0.1821], ["N", 0.5, 0.0, 0.1821], ["N", 0.6667, 0.3333, 0.1821], ["N", 0.8333, 0.6667, 0.1821], ["N", 0.8333, 0.1667, 0.1821], ["Ga", 0.0, 0.5, 0.2244], ["Ga", 0.1667, 0.8333, 0.2244], ["Ga", 0.0, 0.0, 0.2244], ["Ga", 0.1667, 0.3333, 0.2244], ["Ga", 0.3333, 0.6667, 0.2244], ["Ga", 0.3333, 0.1667, 0.2244], ["Ga", 0.5, 0.5, 0.2244], ["Ga", 0.6667, 0.8333, 0.2244], ["Ga", 0.5, 0.0, 0.2244], ["Ga", 0.6667, 0.3333, 0.2244], ["Ga", 0.8333, 0.6667, 0.2244], ["Ga", 0.8333, 0.1667, 0.2244], ["N", 0.1667, 0.6667, 0.2382], ["N", 0.3333, 1.0, 0.2382], ["N", 0.1667, 0.1667, 0.2382], ["N", 0.3333, 0.5, 0.2382], ["N", 0.5, 0.8333, 0.2382], ["N", 0.5, 0.3333, 0.2382], ["N", 0.6667, 0.6667, 0.2382], ["N", 0.8333, 1.0, 0.2382], ["N", 0.6667, 0.1667, 0.2382], ["N", 0.8333, 0.5, 0.2382], ["N", 0.0, 0.8333, 0.2382], ["N", 1.0, 0.3333, 0.2382], ["H", 0.3333, 1.0, 0.2603], ["H", 0.1667, 0.1667, 0.2603], ["H", 0.3333, 0.5, 0.2603], ["H", 0.5, 0.8333, 0.2603], ["H", 0.6667, 0.6667, 0.2603], ["H", 0.6667, 0.1667, 0.2603], ["H", 0.8333, 0.5, 0.2603], ["H", 0.0, 0.8333, 0.2603], ["H", 1.0, 0.3333, 0.2603], ["O", 0.1233, 0.7843, 0.6452], ["O", 0.0467, 0.9043, 0.8977], ["O", 0.5652, 0.3507, 0.8598], ["Hf", 0.3343, 0.4447, 0.778], ["O", 0.9726, 0.6325, 0.9157], ["Hf", 0.6164, 0.6002, 0.9337], ["N", 0.6225, 0.8989, 0.8501], ["O", 0.6792, 0.7575, 0.7976], ["Hf", 0.7683, 0.91, 0.7613], ["O", 0.1902, 0.5144, 0.8633], ["Al", 0.5264, 0.1681, 0.7338], ["O", 0.3596, 0.1622, 0.9636], ["N", 0.5571, 0.1945, 0.802], ["O", 0.2666, 0.1398, 0.9128], ["O", 0.671, 0.9677, 0.9081], ["O", 0.6982, 0.484, 0.9163], ["O", 0.0088, 0.9722, 0.6461], ["Hf", 0.3169, 0.2988, 0.9433], ["N", 0.5544, 0.0521, 0.6442], ["Al", 0.178, 0.6654, 0.6599], ["Hf", 0.0793, 0.0938, 0.7409], ["Hf", 0.0135, 0.5185, 0.7223], ["Al", 0.9996, 0.8267, 0.863], ["Al", 0.4486, 0.4057, 0.8443], ["O", 0.5964, 0.28, 0.7027], ["O", 0.4897, 0.5808, 0.8602], ["O", 0.7804, 0.7881, 0.9144], ["Hf", 0.8358, 0.0005, 0.935], ["Al", 0.8369, 0.8124, 0.8155], ["Al", 0.381, 0.0419, 0.7915], ["O", 0.8505, 0.1759, 0.6439], ["Hf", 0.5647, 0.0265, 0.8829], ["O", 0.6121, 0.5343, 0.6977], ["O", 0.1941, 0.1891, 0.7059], ["N", 0.16, 0.7671, 0.7591], ["Hf", 0.3513, 0.0165, 0.9306], ["O", 0.3698, 0.9102, 0.8973], ["N", 0.8283, 0.1646, 0.9565], ["O", 0.1696, 0.6796, 0.6984], ["O", 0.2708, 0.2723, 0.8536], ["O", 0.821, 0.7854, 0.8542], ["Al", 0.8224, 0.176, 0.7196], ["N", 0.3297, 0.1594, 0.6491], ["N", 0.0062, 0.5025, 0.9611], ["O", 0.3368, 0.6978, 0.9616], ["N", 0.5086, 0.9929, 0.9561], ["O", 0.7047, 0.0354, 0.6951], ["Hf", 0.1615, 0.1519, 0.6659], ["Al", 0.1673, 0.6544, 0.9456], ["O", 0.5769, 0.8528, 0.7443], ["O", 0.5294, 0.5645, 0.6448], ["Hf", 0.1333, 0.1496, 0.8165], ["O", 0.4393, 0.5326, 0.7435], ["N", 0.4331, 0.9904, 0.7042], ["Hf", 0.8074, 0.0929, 0.8312], ["N", 0.9735, 0.8923, 0.7579], ["O", 0.7048, 0.3341, 0.9611], ["O", 0.1281, 0.3021, 0.6479], ["Al", 0.6861, 0.1595, 0.783], ["O", 0.3747, 0.8786, 0.8018], ["O", 0.7408, 0.7547, 0.7305], ["Hf", 0.018, 0.5259, 0.8838], ["Al", 0.0119, 0.3956, 0.7905], ["N", 0.4513, 0.4057, 0.805], ["Al", 0.6758, 0.4466, 0.7211], ["N", 0.5605, 0.1775, 0.9109], ["N", 0.3432, 0.6228, 0.799], ["O", 0.1015, 0.9951, 0.8483], ["O", 0.0329, 0.4977, 0.6458], ["O", 0.0255, 0.6867, 0.8588], ["O", 0.815, 0.6389, 0.9597], ["Al", 0.6951, 0.0285, 0.6574], ["O", 0.7472, 0.4645, 0.8109], ["O", 0.8649, 0.4325, 0.8535], ["Hf", 0.9819, 0.802, 0.9347], ["Al", 0.9845, 0.331, 0.6621], ["Hf", 0.4897, 0.1489, 0.6698], ["Al", 0.5655, 0.6491, 0.72], ["Al", 0.0779, 0.851, 0.7818], ["O", 0.3685, 0.0586, 0.7528], ["N", 0.0767, 0.5668, 0.8092], ["O", 0.639, 0.3714, 0.6471], ["O", 0.8286, 0.6736, 0.649], ["O", 0.9204, 0.998, 0.8075], ["N", 0.1717, 0.8321, 0.9539], ["Hf", 0.1207, 0.1177, 0.8819], ["Al", 0.6619, 0.1707, 0.9441], ["O", 0.9018, 0.3709, 0.9137], ["N", 0.683, 0.0001, 0.7937], ["N", 0.8615, 0.5691, 0.7256], ["N", 0.4366, 0.4202, 0.9092], ["O", 0.8494, 0.2619, 0.8023], ["Hf", 0.5312, 0.8171, 0.8094], ["Al", 0.5414, 0.9032, 0.7111], ["O", 0.1877, 0.2224, 0.7729], ["O", 0.1913, 0.5792, 0.9135], ["O", 0.582, 0.3523, 0.752], ["O", 0.6558, 0.8581, 0.6444], ["Al", 0.2025, 0.5225, 0.8262], ["N", 0.9018, 0.0946, 0.7407], ["Al", 0.8428, 0.4829, 0.9389], ["O", 0.6871, 0.1661, 0.8525], ["Al", 0.585, 0.3695, 0.79], ["O", 0.6896, 0.1754, 0.7446], ["N", 0.3354, 0.6833, 0.6453], ["O", 0.0589, 0.4367, 0.7552], ["Al", 0.6573, 0.5304, 0.6613], ["O", 0.9828, 0.1215, 0.909], ["O", 0.4851, 0.4752, 0.9646], ["Al", 0.9291, 0.5785, 0.8255], ["Al", 0.5005, 0.8191, 0.9434], ["Hf", 0.2285, 0.8744, 0.7212], ["O", 0.9946, 0.1567, 0.8505], ["Hf", 0.6502, 0.7722, 0.8774], ["Al", 0.2335, 0.708, 0.788], ["O", 0.1373, 0.3552, 0.8086], ["N", 0.1545, 0.3267, 0.9548], ["O", 0.648, 0.8176, 0.9609], ["O", 0.9519, 0.7464, 0.8096], ["Al", 0.9918, 0.3381, 0.9441], ["Al", 0.6903, 0.3193, 0.8375], ["Al", 0.9047, 0.7567, 0.7281], ["Hf", 0.3402, 0.5351, 0.8946], ["N", 0.052, 0.8691, 0.7009], ["Al", 0.9962, 0.8171, 0.6632], ["O", 0.5135, 0.7378, 0.6947], ["Al", 0.497, 0.703, 0.6577], ["Al", 0.5595, 0.3398, 0.8984], ["N", 0.9365, 0.3366, 0.6989], ["O", 0.2086, 0.012, 0.7995], ["O", 0.9641, 0.9531, 0.9597], ["N", 0.5004, 0.6988, 0.9131]]}, "definitions": "The barrier for holes is the channel's valence edge less the insulator's, and that for electrons is the insulator's conduction edge less the channel's. By our own rule, the glass's valence edge passes over one filled level for every 20 anions, which in oxides usually puts it 0.2 to 0.7 eV under the highest, and with nitrogen can put it further. Its conduction edge passes over up to as many empty levels that are spread over fewer than ten atoms.", "run_times": ["r²SCAN and HSE06 on the channel's crystal (4 atoms): 11 s on 16 vCPUs (Intel Xeon).", "melt, quench and vibrations of the glass with PET-MAD, 6 runs (119 atoms): 1,977 to 2,906 s each on 4 vCPUs (AMD EPYC).", "r²SCAN relaxation of the glass in the DFT code, 6 runs (119 atoms): 274 to 944 s each on 16 vCPUs (Intel Xeon).", "levels of the glass in the DFT code, once with HSE06 and twice with dielectric-dependent PBE0, 6 runs (119 atoms): 588 to 888 s each on 16 vCPUs (Intel Xeon).", "melt and quench of the insulator on the channel with PET-MAD, 10 runs (300 atoms): 1,550 to 3,020 s each on 16 vCPUs (AMD EPYC).", "r²SCAN relaxation of the stack in the DFT code, 10 runs (390 atoms): 512 to 1,685 s each on 16 vCPUs (Intel Xeon)."]}